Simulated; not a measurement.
{"formula": "WB4", "space_group": "P6_3/mmc", "property": "relaxed structure and ground state", "method": {"name": "r²SCAN+D3", "program": "dft", "in_general": "The crystal is relaxed with density functional theory in a plane-wave PAW code, using r²SCAN+D3, with spin. That is r²SCAN, a meta-GGA functional, with the D3(BJ) correction for dispersion forces. DFT starts from a learned potential's guess (PET-MAD or PET-OMat) where that lies near the starting structure, and from the starting structure too where the guess goes far. A few collinear magnetic orders are tried wherever a moment survives, and the relaxation keeps the starting symmetry unless such an order lowers it. All this is at 0 K, for perfectly ordered crystals, without zero-point energy, spin–orbit coupling or a Hubbard U. D3 adds an attraction between pairs of atoms, whose strength goes by their elements and their numbers of neighbours. It is used with Becke–Johnson damping and without its three-body term. D4 has one, but its pair terms differ too, since they depend on charges and have other fitted numbers. In the binding between layers, chains or molecules, that difference outweighed the triples in about half of 38 crystals that we compared. For some elements the pairs' strength can change abruptly with the number of neighbours, which put steps of up to 75 meV per atom in the energies of their measured crystals as we scaled the cells. Such steps turned up with Cr, Mn, Fe, Co, Ni, Ge, Mo, Tc, Ru, Pd, In, Sn, W, Re, Tl and Pb, though seldom with some of them.", "caveats": ["Two compounds called WB₄ have this group. This is the stoichiometric one, made under high pressure, and a model of the usual one, which is about WB₄.₂, is calculated apart."]}, "notes": ["The dispersion term of r²SCAN+D3 can change abruptly with an atom's number of neighbours. As we scaled measured crystals' cells, this put steps of up to 8 meV per atom in the energies of some with W. We didn't check this crystal or its elements' references for such a step. One could make its cell and energy wrong."], "values": {"volume_Å3_per_atom": 8.17, "density_g_per_cm3": 9.23, "formation_energy_eV_per_atom": -0.256, "band_gap_eV": 0.0, "magnetic_order": "none"}, "structure": {"cell": {"a": 2.938, "c": 10.929}, "sites": [["W", "2c", "1/3", "2/3", 0.25], ["B", "4f", "1/3", "2/3", 0.0457], ["B", "4f", "1/3", "2/3", 0.6112]], "relaxed_in": "r²SCAN+D3", "starting_structure": "a calculated one from the Open Quantum Materials Database", "before_relaxation": {"space_group": "P6_3/mmc", "cell": {"a": 2.951, "c": 10.999}, "sites": [["W", "2c", "1/3", "2/3", 0.25], ["B", "4f", "1/3", "2/3", 0.0454], ["B", "4f", "1/3", "2/3", 0.6109]]}}, "notes_on_the_results": {"notes": ["Relaxed WB₄: space group P6_3/mmc, 10 atoms in the primitive cell, 8.17 Å³ per atom, 9.23 g/cm³", "Neighbours: W has 8 B (2 at 2.23 and 6 at 2.28 Å) and 6 W at 2.94 Å. B1 has 7 B (1 at 1.71, 3 at 1.84 and 3 at 1.97 Å) and 1 W at 2.23 Å. B2 has 4 B (1 at 1.71 and 3 at 1.84 Å) and 3 W at 2.28 Å.", "Formation energy: −0.256 eV per atom, from bcc W (space group Im-3m) and α-rhombohedral B (space group R-3m).", "Magnetism: no moments survive from a start with parallel spins.", "Band gap (r²SCAN+D3): none, so it is a metal. Its electrons could fill whole bands, but these overlap the next by at least 0.93 eV. The density of states at the Fermi level, averaged over about 0.1 eV, is 0.09 per eV per atom."]}, "run_times": {"this_calculation": ["The learned potential PET-MAD, first guess at the structure, which DFT may not use (10 atoms): 15 s on 4 vCPUs (AMD EPYC).", "r²SCAN+D3 single point, 4 runs (10 atoms): from 5 s (192 k-points, spin-polarised) to 10 s (576 k-points, spin-polarised, light settings) on 4 vCPUs, summing to 27 s.", "r²SCAN+D3 relaxation (10 atoms, 676 k-points, 6 steps): 8 s on 4 vCPUs (AMD EPYC).", "r²SCAN+D3 single point with band energies (10 atoms, 676 k-points, bands at 216 k-points): 10 s on 4 vCPUs (AMD EPYC).", "s-dftd3, D3 dispersion energies at several volumes (10 atoms): 1 s on 4 vCPUs (Intel Xeon).", "Together these used 4.1 vCPU-minutes."]}}